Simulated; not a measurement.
{"step": "hfac* + NH3* → Hhfac* + NH2*", "abbreviations": {"Hhfac": "hexafluoroacetylacetone (enol), C5H2O2F6", "hfac": "hexafluoroacetylacetonate, C5HO2F6"}, "face": "Rh(100)", "about": "Part of a network of reactions for the thermal atomic layer deposition of Rh on itself. The slab was cut from the crystal at rev-vdW-DF2's lattice (a = 3.811 Å), and is 7.6 Å thick, with its lowest 60% of atoms held. In rev-vdW-DF2 its surface energy is 14% above that of the lowest face that was tried, (111). In rev-vdW-DF2's tests of this slab with Cl, CO and an adatom, a finer k-mesh than the energies' moved an energy of adsorption by up to 0.01 eV (0.6%), a wider cell (where the site was the same) by 0.007 eV (0.4%), and more held layers by 0.02 eV (1.1%), where the percentages are of those energies' mean size.", "method": "Plane-wave PAW DFT in our DFT code. rev-vdW-DF2 made the structures and vibrations, from starts that learned potentials proposed, and r²SCAN+rVV10, optB88-vdW and RPBE are single points on those structures. optB88-vdW is close kin to rev-vdW-DF2, so their agreement shows little, and RPBE has no dispersion, so it binds large fragments too weakly. A star marks what is adsorbed. Each fragment is alone in its cell on a clean face, where a film that grows is crowded and rough. Energies are electronic, with no zero-point energy unless they say so. The slab is Rh125, with its lowest 75 atoms held, in a cell of 1.82 nm² by 25 Å, with a dipole correction. Its k-mesh is 2×2 shifted for structures and 3×3 shifted for energies, which are extrapolated from a Gaussian smearing of 0.2 eV. Each energy had a search for lower electronic states. rev-vdW-DF2's also tested for a magnet, and the other methods have spin only where it found one. Wavenumbers are with the slab held still, so by the reduced mass the stretch of a bond to one of its atoms is too low, by up to about half where that atom is much the lighter. Reactants and products are each at their lowest found, and apart, from runs that aren't among those timed here. Atoms count as bonded within 1.22 times the sum of their covalent radii plus 0.1 Å, and hollows of different stacking aren't told apart.", "search": "The learned potential PET-MAD began 18 scans and 40 guesses with the bonds half made, and refined the lowest, which it also tried at 24 other places. Another learned potential climbed from 32 copies of the lowest tops. DFT tried 2 of the lowest paths, and a lower one may exist. Moves between sites and conformers are taken to be faster than the step. One calculator jumped between all these structures, which is the likely cause of any warning on its trajectory's energy.", "known_errors": ["Against 15 barriers of small molecules on Ru, Rh, Ir and NiAl, derived from measurements (three are those of functionals that match molecular beams, one of them RPBE), the mean absolute error was 0.41 eV (46% of the mean size) in rev-vdW-DF2, 0.50 (55%) in r²SCAN+rVV10, 0.35 (39%) in optB88-vdW and 0.16 (18%) in RPBE. On average rev-vdW-DF2 put the 7 from the gas 0.56 eV (77%) too low, the 5 splittings on the surface 0.29 eV (31%) too low and the 3 recombinations 0.28 eV (22%) too high. In rev-vdW-DF2, 29 differences between them of over 0.2 eV (0.87 on average) were 58% off, and 86% had the right sign. So rev-vdW-DF2 missed our pass mark (0.2 eV and 25%, with differences under 50% off and 85% right in sign). RPBE met it. Trends between faces are barely tested. No measured case had a halogen, a precursor or a large ligand, or was on Mo or a silicide.", "A random 162 steps were searched again on PET-MAD alone, about three times as hard and from another seed. In rev-vdW-DF2 its top was over 0.1 eV lower (about 14% of a typical barrier) in 24, and that much higher in 11. Only 10 of the lower ones were converged saddles that lead to the products, and those were at most 0.5 eV lower.", "As a test of the program alone, VASP made r²SCAN+rVV10 single points on the same structures for 1099 steps of smaller fragments without spin. Its barriers differed from our DFT code's by a mean 0.004 eV (0.6% of their mean size), and by at most 0.03."], "outcome": "The top is a saddle that was converged on DFT's forces, with a negative curvature along its mode. DFT relaxations from its two sides gave the structures before and after it. Those could stop at 0.05 eV/Å, so either may be a shelf and no true minimum.", "top_above_the_reactants_eV": {"rev-vdW-DF2": 0.71, "r²SCAN+rVV10": 0.71, "optB88-vdW": 0.73, "RPBE": 0.88, "range": "0.17 eV, 22% of their mean size (0.02 eV without RPBE)"}, "reaction_energy_eV": {"rev-vdW-DF2": -0.18, "r²SCAN+rVV10": -0.22, "optB88-vdW": -0.14, "RPBE": 0.03, "range": "0.25 eV, 175% of their mean size (0.08 eV without RPBE)", "signs": "too near zero to tell"}, "rates": {"about": "By transition-state theory, at kT/h over the highest in free energy of the top and the two sides, with no tunnelling, diffusion or count of equivalent paths. Where two fragments meet, a constant is per site, and is to be multiplied by both coverages. The adsorbate's atoms vibrate harmonically on a rigid slab, with imaginary modes and those under 50 cm⁻¹ raised to that, which understates the entropy of what is loosely bound.", "°C": [200, 300, 400], "forward": {"rev-vdW-DF2_zero_point_change_to_the_top_eV": -0.07, "rev-vdW-DF2_prefactor_over_the_top_at_300_°C_per_s": "1.6e+11", "log10_rate_constant_per_s": {"rev-vdW-DF2": [4.5, 5.6, 6.4], "r²SCAN+rVV10": [4.4, 5.6, 6.4], "optB88-vdW": [4.3, 5.4, 6.3], "RPBE": [2.6, 4.1, 5.1], "range": [1.9, 1.5, 1.3], "range_without_RPBE": [0.2, 0.2, 0.1]}}, "backward": {"rev-vdW-DF2_zero_point_change_to_the_top_eV": -0.07, "rev-vdW-DF2_prefactor_over_the_top_at_300_°C_per_s": "1.1e+13", "log10_rate_constant_per_s": {"rev-vdW-DF2": [4.2, 5.8, 6.9], "r²SCAN+rVV10": [3.7, 5.4, 6.6], "optB88-vdW": [4.4, 6.0, 7.1], "RPBE": [4.6, 6.1, 7.2], "range": [0.9, 0.7, 0.6], "range_without_RPBE": [0.7, 0.6, 0.5]}}}, "in_rev-vdW-DF2": {"apart": {"hfac*": "O to 1 Rh (×2); C to 1 Rh (×2); C to 2 Rh", "NH3*": "N to 1 Rh", "NH2*": "N to 2 Rh", "Hhfac*": "O to 1 Rh (×2); C to 1 Rh (×2); C to 2 Rh"}, "along_the_path": {"before": {"eV_against_the_top_on_the_structures_mesh": -0.93, "parting_N15–H16_Å": 1.03, "forming_O6–H16_Å": 1.93, "bonded": "O to 1 Rh (×2); C to 1 Rh (×2); C to 2 Rh; N to 1 Rh"}, "top": {"eV_against_the_top_on_the_structures_mesh": 0.0, "parting_N15–H16_Å": 1.7, "forming_O6–H16_Å": 1.04, "bonded": "O to 1 Rh (×2); C to 1 Rh (×2); C to 2 Rh; N to 1 Rh"}, "after": {"eV_against_the_top_on_the_structures_mesh": -0.52, "parting_N15–H16_Å": 2.68, "forming_O6–H16_Å": 0.99, "bonded": "O to 1 Rh (×2); C to 1 Rh (×2); C to 2 Rh; N to 2 Rh"}}, "at_the_top": {"bonds_to_the_slab_Å": {"O1–Rh(s)": [2.01], "C2–Rh(s)": [2.14], "C3–Rh(s)": [2.32, 2.42], "C5–Rh(s)": [2.09], "O6–Rh(s)": [2.23], "N15–Rh(s)": [2.03]}, "own_bonds_Å": {"O1–C2": 1.33, "C2–C3": 1.47, "C3–C5": 1.46, "C5–O6": 1.4, "C5–C7": 1.53, "C7–F8": 1.35, "C7–F9": 1.36, "C7–F10": 1.36, "C2–C11": 1.54, "C11–F12": 1.36, "C11–F13": 1.35, "C11–F14": 1.36}, "bader_charge_e": -1.0, "bader_charges_e": {"O1": -0.97, "C2": 0.61, "C3": -0.11, "C5": 0.45, "O6": -1.04, "C7": 1.74, "F8": -0.64, "F9": -0.61, "F10": -0.64, "C11": 1.74, "F12": -0.64, "F13": -0.61, "F14": -0.64, "N15": -1.04}, "work_function_eV": {"clean": 5.37, "with_it": 5.39}, "d_band_centre_of_the_bonded_atoms_when_clean_eV": -1.69, "largest_move_of_a_slab_atom_Å": 0.15, "wavenumbers_cm-1": "249i 43 55 57 61 63 75 99 142 164 196 214 218 246 296 300 343 375 384 403 439 458 490 500 510 547 558 580 604 647 683 705 726 764 785 886 965 986 996 1053 1068 1086 1105 1164 1181 1200 1235 1317 1399 1451 2379 3078 3243 3415", "structure_Å": "O1 0.00 0.00 1.99; C2 1.33 -0.08 2.06; C3 2.05 -1.36 2.04; H4 3.06 -1.30 2.45; C5 1.46 -2.69 2.10; O6 0.07 -2.80 2.15; C7 2.12 -3.63 3.11; F8 3.47 -3.57 3.07; F9 1.73 -3.32 4.37; F10 1.75 -4.93 2.90; C11 1.90 0.95 3.06; F12 1.48 2.21 2.78; F13 1.48 0.66 4.31; F14 3.26 0.97 3.08; N15 -1.36 -5.03 1.89; H16 -0.27 -3.78 2.24; H17 -2.18 -4.43 2.06; H18 -1.43 -5.86 2.49; Rh(s) -0.57 0.10 0.06; Rh(s) 2.15 0.09 0.10; Rh(s) 2.17 -2.68 0.14; Rh(s) -0.58 -2.60 0.03; Rh(s) -0.55 -5.35 0.05"}}, "notes": ["Whatever has over nine atoms other than H is in a wider cell than the rest. Each energy is taken against its own cell's clean slab."], "notes_on_the_results": {"doubts": ["The minimum just before the top, with the reactants side by side, lies 0.23 eV below them apart, so the barrier from there is that much higher."]}, "run_times": ["a search for a fragment's poses with the learned potential PET-MAD (139 atoms): 1,335 s on 16 vCPUs (AMD EPYC).", "a search for a step's saddles with the learned potential PET-MAD (143 atoms): 3,657 s on 16 vCPUs (Intel Xeon).", "rev-vdW-DF2 search for a saddle and its ends in our DFT code, with the learned potential PET-MAD choosing the steps (143 atoms): 5,406 s on 16 vCPUs (Intel Xeon).", "rev-vdW-DF2 relaxation of a slab in our DFT code (125 atoms): 209 s on 16 vCPUs (Intel Xeon).", "a run of our DFT code that needed more memory, 2 runs (125 to 143 atoms): 369 to 912 s each on 16 vCPUs (AMD EPYC, Intel Xeon).", "rev-vdW-DF2 single point on a slab in our DFT code, with a search for lower electronic states, 2 runs (125 to 143 atoms): 436 to 1,073 s each on 32 vCPUs (AMD EPYC, Intel Xeon).", "r²SCAN+rVV10 single point on a slab in our DFT code, with a search for lower electronic states, 2 runs (125 to 143 atoms): 486 to 561 s each on 16 vCPUs (AMD EPYC, Intel Xeon).", "optB88-vdW single point on a slab in our DFT code, with a search for lower electronic states, 2 runs (125 to 143 atoms): 151 to 167 s each on 16 vCPUs (AMD EPYC).", "RPBE single point on a slab in our DFT code, with a search for lower electronic states, 2 runs (125 to 143 atoms): 134 to 285 s each on 16 vCPUs (AMD EPYC, Intel Xeon).", "rev-vdW-DF2 single point on a slab in our DFT code, with a search for lower electronic states (125 atoms): 210 s on 16 vCPUs (Intel Xeon).", "searches for saddles and their ends with a learned potential, and not DFT (143 atoms): 29 s on one shared H100.", "rev-vdW-DF2 force constants of an adsorbate by finite differences in our DFT code, 3 runs (143 atoms): 1,370 to 1,719 s each on 16 vCPUs (AMD EPYC)."]}